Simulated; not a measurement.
{"material": "HfO2 with La on 3.12% of the cation sites, Al on 3.12% of the cation sites and compensating vacancies on 1.56% of the O sites, stress-free", "series": ["Fluorite oxides with 1 La on cation sites, 1 Al on cation sites and 1 anion vacancy, in a cell of 32 formula units, stress-free: the host changes", "HfO2 with 1 La on cation sites, 1 X on cation sites and 1 anion vacancy, in a cell of 32 formula units, stress-free: the element X changes", "HfO2 with n La on cation sites, n Al on cation sites and n anion vacancies, in a cell of 32 formula units, stress-free: the number n changes"], "method": "Plane-wave PAW DFT in our DFT code, with static nuclei, in a neutral periodic cell of 32 formula units, Hf30LaAlO63. Structures were searched with the learned potential PET-MAD, which also proposed the steps, and relaxed on r²SCAN+rVV10's forces at the k-point (¼, ¼, ¼). Values in r²SCAN, PBEsol and LDA are each relaxed again in that functional, on its own lattice, and HSE06's are single points on the r²SCAN+rVV10 structures. Energies, gaps and charges are taken on four k-points that include Γ, after a search for lower electronic states, which also tries spin in the main method, and in the others if the gap is narrow. A gap is between the last filled and the first empty level there, a defect's included. The smooth cutoff is centred at 570 eV, or 510 eV in HSE06. The cell's edges are free and its angles held, but for the monoclinic phase's own. The polar phase's long axis is a, its polar and spacer layers alternate along b, and its polar axis is c. Space groups are those of the pure oxides. Each phase was tested for a plateau by relaxing its atoms further, towards 0.001 eV/Å, and then its cell if they moved, and any fall of over 0.5 meV per formula unit was kept. The cations are in one fixed quasi-random arrangement. Coordinations are Hoppe's effective ones, with their weighted bond lengths. PET-MAD tried each compensating vacancy or guest anion on each site in turn, separately in each stress-free phase. The search for the tetragonal phase leans against forms in which Hf and Zr lose their eighth bond, and of two searches for a sevenfold phase, one that keeps it whole is preferred to one that half collapses. Two cells' levels are lined up by the mean electrostatic potential at their O atoms. There is no vibrational, surface or interface energy.", "known_errors": ["The checks against measurements give mean differences, for r²SCAN+rVV10 unless another method is named. Our marks were set beforehand. A value's is in brackets, and changes between compositions or stresses have to be within 50% of their size, with 80% going the right way.", "The polar phase's lattice constants, against measured ones of HfO2 with Ce, Y or Zr and of ZrO2: 0.6% off on 16 values (mark 1%). This met our marks.", "The HSE06 gap, against a film of Hf0.5Zr0.5O2: 6% too high on 1 value (mark 10%). This met our marks.", "The tetragonal phase's energy over the monoclinic's at 0 K, against the heats of that change in hot HfO2 and ZrO2: 28% too high on 2 values (mark 30%); the change is 98% off. This missed our marks.", "Whether the dopants with which one lab found a high remanent polarisation (Y, La, Sr, Ba, Nd, Sm and Er) favour polar over monoclinic HfO2, at 6.25%, more than those with a low one (Al, Ga, In, Mg, Co and Ni): 42 of 42 pairs go the right way. This met our marks. The order within either group wasn't tested.", "Which way HfO2's phases move with more Y, Sr, Ba, Mg or Ce, against experiment: 5 of 6 go the right way. This met our marks. The wrong one is Mg's.", "Other dopants weren't checked, nor the effects of vacancies or strain.", "VASP's r²SCAN+rVV10 differs by 6% on 23 energies (of 36 meV per formula unit on average).", "In undoped crystals, on 33 energies (of 47 meV per formula unit on average), the differences from the RPA are 6% for r²SCAN+rVV10, 33% for r²SCAN, 13% for PBEsol, 35% for LDA and 50% for HSE06.", "A doped cell's stress-free phases are searched twice, the second time harder. So a lower form may remain.", "Another quasi-random arrangement of the dopants changed 84 energies between phases by 24% on average, and 28 meV per formula unit at most."], "doubts": ["Some of these results are doubtful; see the notes after them."], "energy_over_the_polar_phase_meV_per_formula_unit": {"monoclinic (P2₁/c)": {"r²SCAN+rVV10": -25.3, "r²SCAN": -43.3, "PBEsol": -42.3, "LDA": -29.8, "HSE06": -53.4, "methods_agree_on_the_sign": "yes"}, "antipolar orthorhombic (Pbca)": {"r²SCAN+rVV10": -21.2, "r²SCAN": -17.3, "PBEsol": -18.8, "LDA": -21.3, "HSE06": -15.2, "methods_agree_on_the_sign": "yes"}, "tetragonal (P4₂/nmc)": {"r²SCAN+rVV10": 10.8, "r²SCAN": 12.4, "PBEsol": 7.9, "LDA": 2.0, "HSE06": 5.8, "methods_agree_on_the_sign": "too close to tell"}, "non-polar orthorhombic (Pbcn)": {"r²SCAN+rVV10": 66.7, "r²SCAN": 26.0, "PBEsol": 62.7, "HSE06": 5.7, "methods_agree_on_the_sign": "yes among these, but there is no value in LDA"}}, "lowest_of_these": {"r²SCAN+rVV10": "monoclinic", "r²SCAN": "monoclinic", "PBEsol": "monoclinic", "LDA": "monoclinic", "HSE06": "monoclinic"}, "r²SCAN+rVV10_over_the_polar_phase_in_two_other_quasi_random_arrangements_searched_once_meV_per_formula_unit": [{"monoclinic": -10.8, "antipolar": -18.2, "tetragonal": 19.0, "Pbcn": 45.0}, {"monoclinic": -34.4, "antipolar": -15.0, "tetragonal": 16.9, "Pbcn": 53.3}], "changes": {"from": "HfO2, stress-free", "the monoclinic (P2₁/c) phase's energy over the polar phase's, in meV per formula unit": {"r²SCAN+rVV10": 18.9, "r²SCAN": 18.4, "PBEsol": 18.5, "LDA": 19.8, "HSE06": 15.9, "methods_agree_on_the_sign": "yes"}, "the antipolar orthorhombic (Pbca) phase's energy over the polar phase's, in meV per formula unit": {"r²SCAN+rVV10": -1.4, "r²SCAN": -1.3, "PBEsol": -2.1, "LDA": -2.7, "HSE06": -1.8, "methods_agree_on_the_sign": "too close to tell"}, "the tetragonal (P4₂/nmc) phase's energy over the polar phase's, in meV per formula unit": {"r²SCAN+rVV10": -70.5, "r²SCAN": -70.3, "PBEsol": -67.4, "LDA": -66.3, "HSE06": -71.4, "methods_agree_on_the_sign": "yes"}, "the non-polar orthorhombic (Pbcn) phase's energy over the polar phase's, in meV per formula unit": {"r²SCAN+rVV10": 0.8, "r²SCAN": 5.6, "PBEsol": 0.1, "HSE06": 9.8, "methods_agree_on_the_sign": "too close to tell among these, but there is no value in LDA"}, "the polar phase's gap, in eV": {"r²SCAN+rVV10": -0.87, "r²SCAN": -0.85, "PBEsol": -0.77, "LDA": -0.77, "HSE06": -0.93, "methods_agree_on_the_sign": "yes"}, "the polar phase's last filled and first empty levels, in eV": {"HSE06": [0.04, -0.9]}}, "phases": {"polar orthorhombic (Pca2₁)": {"search": "PET-MAD relaxed 91 starts, of which 91 kept this phase, and r²SCAN+rVV10 refined 14.", "r²SCAN+rVV10": {"a_b_c_A": [5.231, 5.006, 5.062], "volume_per_cation_site_A3": 33.14, "by_element": {"La": {"coordination": 6.3, "bond_A": 2.411, "bader_charge_e": 2.12}, "Hf": {"coordination": 6.7, "bond_A": 2.128, "bader_charge_e": 2.73}, "Al": {"coordination": 4.7, "bond_A": 1.905, "bader_charge_e": 2.59}, "O": {"coordination": 3.3, "bond_A": 2.121, "bader_charge_e": -1.37}}, "mean_anion_shifts_from_fluorite_A": {"tetragonal_along_a": 0.338, "polar_along_c": 0.277, "antipolar_along_c": 0.31}, "rms_shift_from_the_pure_phase_A": 0.15}, "r²SCAN": {"a_b_c_A": [5.247, 5.021, 5.079]}, "PBEsol": {"a_b_c_A": [5.228, 5.008, 5.061]}, "LDA": {"a_b_c_A": [5.182, 4.966, 5.014]}, "gap_eV": {"r²SCAN+rVV10": 4.11, "r²SCAN": 4.13, "PBEsol": 3.61, "LDA": 3.6, "HSE06": 5.21}, "lowest_sites_found": [{"what": "anion vacancy", "bonded_sites": ["Hf", "Hf", "La"], "nearest_dopant_A": 2.0}]}, "monoclinic (P2₁/c)": {"search": "PET-MAD relaxed 91 starts, of which 91 kept this phase, and r²SCAN+rVV10 refined 15.", "r²SCAN+rVV10": {"a_b_c_A": [5.278, 5.096, 5.171], "angles_deg": [90.0, 90.0, 98.8], "volume_per_cation_site_A3": 34.36, "by_element": {"La": {"coordination": 5.8, "bond_A": 2.361, "bader_charge_e": 2.13}, "Hf": {"coordination": 6.6, "bond_A": 2.121, "bader_charge_e": 2.72}, "Al": {"coordination": 5.4, "bond_A": 1.958, "bader_charge_e": 2.6}, "O": {"coordination": 3.4, "bond_A": 2.12, "bader_charge_e": -1.37}}}, "r²SCAN": {"a_b_c_A": [5.307, 5.117, 5.172], "angles_deg": [90.0, 90.0, 99.0]}, "PBEsol": {"a_b_c_A": [5.284, 5.101, 5.168], "angles_deg": [90.0, 90.0, 99.2]}, "LDA": {"a_b_c_A": [5.227, 5.053, 5.132], "angles_deg": [90.0, 90.0, 99.1]}, "gap_eV": {"r²SCAN+rVV10": 3.93, "r²SCAN": 4.0, "PBEsol": 3.46, "LDA": 3.41, "HSE06": 4.99}, "last_filled_and_first_empty_levels'_shifts_from_the_polar_phase_eV": {"HSE06": [0.07, -0.15]}, "lowest_sites_found": [{"what": "anion vacancy", "bonded_sites": ["Hf", "Hf", "La"], "nearest_dopant_A": 2.1}]}, "antipolar orthorhombic (Pbca)": {"search": "PET-MAD relaxed 91 starts, of which 91 kept this phase, and r²SCAN+rVV10 refined 6.", "r²SCAN+rVV10": {"a_b_c_A": [5.215, 4.991, 5.056], "volume_per_cation_site_A3": 32.9, "by_element": {"La": {"coordination": 6.5, "bond_A": 2.423, "bader_charge_e": 2.12}, "Hf": {"coordination": 6.7, "bond_A": 2.13, "bader_charge_e": 2.73}, "Al": {"coordination": 5.6, "bond_A": 1.963, "bader_charge_e": 2.59}, "O": {"coordination": 3.4, "bond_A": 2.124, "bader_charge_e": -1.37}}}, "r²SCAN": {"a_b_c_A": [5.226, 5.007, 5.071]}, "PBEsol": {"a_b_c_A": [5.214, 4.991, 5.055]}, "LDA": {"a_b_c_A": [5.171, 4.948, 5.01]}, "gap_eV": {"r²SCAN+rVV10": 4.31, "r²SCAN": 4.35, "PBEsol": 3.82, "LDA": 3.81, "HSE06": 5.41}, "last_filled_and_first_empty_levels'_shifts_from_the_polar_phase_eV": {"HSE06": [-0.05, 0.16]}, "lowest_sites_found": [{"what": "anion vacancy", "bonded_sites": ["Hf", "Hf", "La"], "nearest_dopant_A": 2.0}]}, "tetragonal (P4₂/nmc)": {"search": "PET-MAD relaxed 115 starts, of which 115 kept this phase, and r²SCAN+rVV10 refined 18.", "r²SCAN+rVV10": {"a_b_c_A": [5.109, 5.096, 5.073], "volume_per_cation_site_A3": 33.02, "by_element": {"La": {"coordination": 8.9, "bond_A": 2.515, "bader_charge_e": 2.16}, "Hf": {"coordination": 6.7, "bond_A": 2.134, "bader_charge_e": 2.73}, "Al": {"coordination": 4.5, "bond_A": 1.86, "bader_charge_e": 2.59}, "O": {"coordination": 3.3, "bond_A": 2.126, "bader_charge_e": -1.38}}, "rms_shift_from_the_pure_phase_A": 0.41, "share_of_Hf_and_Zr_with_eight_bonds_of_those_that_vacancies_allow": 0.42}, "r²SCAN": {"a_b_c_A": [5.123, 5.11, 5.085]}, "PBEsol": {"a_b_c_A": [5.105, 5.094, 5.071]}, "LDA": {"a_b_c_A": [5.058, 5.05, 5.03]}, "gap_eV": {"r²SCAN+rVV10": 4.77, "r²SCAN": 4.78, "PBEsol": 4.21, "LDA": 4.19, "HSE06": 5.96}, "last_filled_and_first_empty_levels'_shifts_from_the_polar_phase_eV": {"HSE06": [-0.03, 0.72]}, "lowest_sites_found": [{"what": "anion vacancy", "bonded_sites": ["Hf", "Hf", "Hf", "La"], "nearest_dopant_A": 2.4}]}, "non-polar orthorhombic (Pbcn)": {"search": "PET-MAD relaxed 91 starts, of which 91 kept this phase, and r²SCAN+rVV10 refined 10.", "r²SCAN+rVV10": {"a_b_c_A": [5.654, 4.922, 5.187], "volume_per_cation_site_A3": 36.09, "by_element": {"La": {"coordination": 5.4, "bond_A": 2.363, "bader_charge_e": 2.13}, "Hf": {"coordination": 5.7, "bond_A": 2.077, "bader_charge_e": 2.73}, "Al": {"coordination": 5.9, "bond_A": 1.961, "bader_charge_e": 2.6}, "O": {"coordination": 2.9, "bond_A": 2.076, "bader_charge_e": -1.38}}}, "r²SCAN": {"a_b_c_A": [5.701, 4.916, 5.213]}, "PBEsol": {"a_b_c_A": [5.66, 4.923, 5.186]}, "gap_eV": {"r²SCAN+rVV10": 3.95, "r²SCAN": 3.92, "PBEsol": 3.53, "HSE06": 5.0}, "last_filled_and_first_empty_levels'_shifts_from_the_polar_phase_eV": {"HSE06": [-0.2, -0.41]}, "lowest_sites_found": [{"what": "anion vacancy", "bonded_sites": ["Hf", "Hf", "La"], "nearest_dopant_A": 2.0}]}}, "r²SCAN+rVV10_structure_of_the_polar_phase": {"cell_A": [[10.461, 0.0, 0.0], [0.0, 10.013, 0.0], [0.0, 0.0, 10.123]], "fractional_positions": {"La": "0.0038 0.9853 0.0033", "Hf": "0.0189 0.0105 0.4970; 0.9898 0.2488 0.2479; 0.9865 0.2447 0.7512; 0.0223 0.5208 0.0051; 0.0186 0.5074 0.4918; 0.9853 0.7401 0.2550; 0.9891 0.7326 0.7256; 0.2345 0.0133 0.2549; 0.2363 0.0100 0.7512; 0.2631 0.2460 0.0017; 0.2688 0.2376 0.5034; 0.2337 0.5097 0.7458; 0.2699 0.7408 0.9984; 0.2710 0.7388 0.4913; 0.5167 0.0138 0.0008; 0.5194 0.0095 0.4977; 0.4811 0.2469 0.2508; 0.4840 0.2415 0.7505; 0.5090 0.5097 0.9999; 0.5169 0.5087 0.4981; 0.4784 0.7391 0.2473; 0.4827 0.7433 0.7466; 0.7355 0.0160 0.2457; 0.7360 0.0129 0.7456; 0.7675 0.2491 0.0000; 0.7691 0.2414 0.4990; 0.7326 0.5089 0.2514; 0.7330 0.5090 0.7515; 0.7479 0.7356 0.0084; 0.7639 0.7425 0.5017", "Al": "0.2347 0.4856 0.2812", "O": "0.1347 0.1504 0.1292; 0.1216 0.1523 0.3779; 0.1331 0.1435 0.6246; 0.1244 0.1586 0.8724; 0.0783 0.4300 0.1877; 0.1877 0.4090 0.4378; 0.0664 0.4144 0.6772; 0.1863 0.4211 0.9336; 0.1033 0.6935 0.0993; 0.1280 0.6360 0.3582; 0.1326 0.6464 0.6109; 0.1172 0.6491 0.8607; 0.0620 0.9238 0.2277; 0.1919 0.9162 0.4465; 0.0604 0.9157 0.6986; 0.1980 0.9109 0.9279; 0.3842 0.1105 0.1249; 0.3716 0.1033 0.3769; 0.3861 0.1036 0.6259; 0.3689 0.1072 0.8762; 0.3158 0.3489 0.1932; 0.4382 0.3353 0.4379; 0.3163 0.3379 0.6850; 0.4345 0.3393 0.9330; 0.3810 0.6124 0.1175; 0.3667 0.5935 0.3653; 0.3819 0.6047 0.6192; 0.3676 0.6061 0.8686; 0.3164 0.8451 0.1808; 0.4377 0.8361 0.4292; 0.3166 0.8379 0.6793; 0.4444 0.8415 0.9288; 0.6323 0.1495 0.1231; 0.6208 0.1460 0.3722; 0.6331 0.1476 0.6221; 0.6165 0.1450 0.8739; 0.5676 0.4115 0.1801; 0.6856 0.4114 0.4318; 0.5676 0.4141 0.6847; 0.6859 0.4199 0.9332; 0.6256 0.6440 0.1289; 0.6167 0.6471 0.3756; 0.6331 0.6457 0.6265; 0.6137 0.6461 0.8760; 0.5740 0.9068 0.1750; 0.6893 0.9117 0.4261; 0.5699 0.9112 0.6773; 0.7066 0.9149 0.9297; 0.8770 0.1208 0.1289; 0.8727 0.1044 0.3738; 0.8851 0.1063 0.6225; 0.8612 0.1216 0.8682; 0.8226 0.3474 0.1814; 0.9355 0.3399 0.4289; 0.8151 0.3412 0.6793; 0.9320 0.3577 0.9267; 0.8715 0.6044 0.1249; 0.8675 0.6080 0.3742; 0.8804 0.5969 0.6214; 0.8736 0.6480 0.8774; 0.8317 0.8518 0.1611; 0.9415 0.8293 0.4496; 0.8183 0.8399 0.6833"}}, "notes_on_the_results": {"doubts": ["The cell that is listed as tetragonal is so only on average. It has distorted with the cell's own period, and only 42% of the Hf and Zr that could have eight bonds keep them. An undistorted tetragonal phase would lie higher.", "In LDA, the Pbcn phase relaxed to a structure nearer to the polar phase. It ended 0.15 Å rms from the pure polar phase, with 0 atoms over 0.7 Å from its sites, and 8% of the way to another variant of it."]}, "run_times": ["one phase's search with PET-MAD, and its r²SCAN+rVV10 relaxations in our DFT code, 20 runs (95 atoms): 245 to 3,971 s each on 8 vCPUs (AMD EPYC, Intel Xeon).", "tighter r²SCAN+rVV10 relaxations of the phases in our DFT code, 15 runs (95 atoms): 58 to 786 s each on 8 vCPUs (AMD EPYC, Intel Xeon).", "r²SCAN+rVV10 single points in our DFT code, with a search for lower electronic states and Bader charges (95 atoms): 1,287 s on 16 vCPUs (Intel Xeon).", "the phases, bands and saddle relaxed again in r²SCAN, in our DFT code, with steps from PET-MAD (95 atoms): 1,747 s on 8 vCPUs (AMD EPYC).", "tighter r²SCAN relaxations of the phases in our DFT code (95 atoms): 487 s on 8 vCPUs (Intel Xeon).", "r²SCAN single points in our DFT code, with a search for lower electronic states (95 atoms): 1,397 s on 8 vCPUs (AMD EPYC 9755).", "the phases, bands and saddle relaxed again in PBEsol, in our DFT code, with steps from PET-MAD (95 atoms): 2,953 s on 8 vCPUs (Intel Xeon).", "tighter PBEsol relaxations of the phases in our DFT code (95 atoms): 230 s on 8 vCPUs (AMD EPYC).", "PBEsol single points in our DFT code, with a search for lower electronic states (95 atoms): 329 s on 8 vCPUs (AMD EPYC 9755).", "the phases, bands and saddle relaxed again in LDA, in our DFT code, with steps from PET-MAD (95 atoms): 2,902 s on 8 vCPUs (AMD EPYC).", "tighter LDA relaxations of the phases in our DFT code (95 atoms): 729 s on 8 vCPUs (Intel Xeon).", "LDA single points in our DFT code, with a search for lower electronic states (95 atoms): 280 s on 8 vCPUs (Intel Xeon).", "HSE06 single points in our DFT code, with a search for lower electronic states (95 atoms): 3,508 s on 16 vCPUs (Intel Xeon).", "r²SCAN+rVV10 single points in our DFT code, with a search for lower electronic states, 2 runs (95 atoms): 264 to 331 s each on 16 vCPUs (AMD EPYC, AMD EPYC 9755).", "r²SCAN+rVV10 single points in our DFT code, with a search for lower electronic states (95 atoms): 421 s on 8 vCPUs (Intel Xeon).", "HSE06 single points in our DFT code, with a search for lower electronic states, 2 runs (95 atoms): 14 to 96 s each on one H100."]}